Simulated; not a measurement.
{"formula": "Cu3AsS4", "space_group": "Pmn2_1", "property": "point defect", "of": {"defect": "Mn on Cu's site", "site": ["Cu", "4b", 0.2494, 0.3285, 0.5047]}, "method": {"name": "HSE06 supercell at one k-point, with the atoms held where r²SCAN left them after a search in PBEsol, and corrected for its size", "program": "VASP 6.6.1, with our DFT code for the band gap and the permittivities, and pydefect 0.10.1 for the correction", "known_error": "Twelve levels of V to Ni in five semiconductors, none an oxide or halide, lay 0.2 eV too near the valence band on average and up to 0.75."}, "notes": ["VASP then ran HSE06 on one of the defect's structures and on the perfect cell, with the atoms held. Those are the states that were stable in r²SCAN or might become so, and the hybrid hasn't tested any other charge. The valence-band top is the perfect cell's highest level, moved by r²SCAN's step from its k-point to the true top, and the gap of 0.9 eV is HSE06's by our DFT code.", "Only the nearest neighbours are listed, so longer bonds may be left out.", "The remaining notes are on the crystal's structure and ground state.", "r²SCAN puts Cu's and Ag's filled d levels too high, so such a compound's gap is typically 0.6 to 1.1 eV too narrow, and can close."], "caution": "Some of these results are doubtful; see the notes after them.", "values": {"host_band_gap_eV": 0.94, "stable_charges": null, "transition_levels": null}, "structure": {"cell": {"a": 7.373, "b": 6.407, "c": 6.127}, "sites": [["Cu", "2a", 0, 0.1595, 0], ["Cu", "4b", 0.2494, 0.3285, 0.5047], ["As", "2a", 0, 0.83, 0.498], ["S", "2a", 0, 0.1575, 0.3719], ["S", "2a", 0, 0.8268, 0.8646], ["S", "4b", 0.2489, 0.6626, 0.3747]], "relaxed_in": "r²SCAN", "starting_structure": "a measured one from the Crystallography Open Database"}, "ground_state": {"method": "r²SCAN", "program": "our DFT code", "energy_above_hull_meV_per_atom": 24, "magnetic_order": "none"}, "notes_on_the_results": {"notes": ["Charges from +4 to 0 were calculated, in a supercell of 64 atoms whose images lie 11.5 Å apart. There, at one mean-value k-point, away from Γ, VASP relaxed 22 defect structures with PBEsol, and then, with r²SCAN, the best at each charge that the defect held. A relaxation stops, often at its first step in the second functional, once it is predicted to gain under 4 meV more in the first or 8 meV in the second, and that gain is counted. One that runs out of steps may have up to 50 meV left. The size correction (after Kumagai and Oba) uses a static permittivity of 13.2 to 14.4 by axis, from our DFT code's perturbation theory with r²SCAN. That functional gives this crystal a direct gap of only 0.16 eV, so the permittivity is a rough one, from a coarse k-mesh that avoids the points of high symmetry. Of two sites it is on the one that is lowest at a charge of +4, by 0.02 eV in PBEsol. Its other charges were started only there, and on another site its levels may differ.", "The defect seems to be neutral at every Fermi level, with no level found in the gap. No positive state was found to be stable in the gap. No negative state was found to be stable in the gap.", "Counting from the valence-band top, the study from r²SCAN's energies, in the same gap, has no level in the gap.", "At a charge of 0, with two unpaired electrons and 66% of the atoms' spin on one Mn, it has 4 S at 2.21 to 2.35 Å, where Cu had 4 S at 2.28 Å, and one S atom has moved 1.0 Å off its site.", "At a charge of 0, HSE06 leaves a force of 1.0 eV/Å, net of any in the perfect cell, on an atom, so that state might gain up to some tenths of an eV by relaxing. At a charge of 0 a carrier has a wide orbital, which in so small a cell gains up to 0.11 eV too much by exchange with itself, so it may be bound that much less.", "Where Mn has a partly filled d or f shell, its levels are less sure, since its structures and spins are r²SCAN's, and a hybrid too can misplace such a shell. At a charge of 0 the host's own atoms have taken moments in the hybrid, which the runs without spin lack. That can make it far too stable, so these levels and energies can't be trusted. No run was made at a negative charge, since the search stops where PBEsol shows no level of the defect's own for more electrons, so such a state isn't ruled out.", "Another form of this crystal is 2 meV per atom lower, so this one may be unstable to a distortion that this supercell can't hold."]}, "run_times": {"this_property": ["Our DFT code, r²SCAN single point (16 atoms, 36 k-points): 14 s on 4 vCPUs (AMD EPYC).", "Our DFT code, HSE06 single point with band energies, 2 runs (16 atoms, 54 k-points): 2.5 min (bands at 2 k-points) and 2.8 min (bands at 4 k-points) on 16 vCPUs (AMD EPYC).", "Our DFT code, HSE06 single point (16 atoms, 54 k-points): 87 s on 16 vCPUs (AMD EPYC).", "Our DFT code, r²SCAN single point with band energies (16 atoms, 64 k-points, bands at 4 k-points): 14 s on 4 vCPUs (AMD EPYC).", "Our DFT code, r²SCAN DFPT permittivity and Born charges with their ground state (16 atoms, 36 k-points): 4.2 min on 16 vCPUs (AMD EPYC).", "Our DFT code, r²SCAN DFPT Γ-point phonons with their ground state (16 atoms, 36 k-points): 45 min on 16 vCPUs (AMD EPYC).", "pydefect, finite-size charge corrections, 15 runs: 2 to 3 s each on 4 vCPUs, summing to 36 s.", "Its runs, timed or not, include those on the perfect crystal, and the semilocal search for the defect's structures."]}}